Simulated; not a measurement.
{"formula": "Ba2Mg2B2TeO10", "space_group": "Cmce", "property": "lattice thermal conductivity", "of": {"temperature_K": 600}, "method": {"name": "the phonons' Boltzmann equation with three-phonon, four-phonon and isotope scattering, and wave-like tunnelling between branches, on forces from r²SCAN", "program": "The DFT code, phono3py 4.13 and FourPhonon 1.3, with our own scripts for the force constants", "known_error": "In our test of r²SCAN near 300 K on 7 crystals with such strongly damped phonons, it was typically a factor of 1.4 from the measured value, and mostly too low."}, "notes": ["The crystal is taken as perfectly ordered, and any mixing of its elements on one kind of site, as in a solid solution, would usually lower the conductivity, and greatly if their masses differ widely.", "The conductivity is a mean over directions, for the perfect lattice as it is at 0 K, whether or not that survives to this temperature.", "The force constants were fitted to the forces in 44 randomly displaced supercells, with Born charges found by perturbation theory with r²SCAN.", "The strongest bonds set the cubic forces' share, which says little of a loosely held atom.", "The carriers' medians are weighted by the heat that each mode carries, and that of the free path needn't be the product of the other two. These medians follow whichever modes still carry the heat, so more scattering can raise them.", "Branches are counted from the lowest at each wavevector.", "The phonons' mesh has 126 wavevectors, and a listed mode's share of the heat is that of all its equivalent wavevectors together. The modes nearest Γ also stand for the longer waves that the mesh misses, so their shares, and those of the lowest frequencies, depend on the mesh. The four-phonon rates are sampled at random, so the lifetime and share of a mode that is scattered mostly that way can be far off.", "Tunnelling between branches is in the conductivity, and is left out of the shares of the heat and of the medians.", "An element's sites are numbered in the order in which the structure lists them.", "Wavevectors q are in the reciprocal axes of the conventional cell.", "The values leave out spin–orbit coupling.", "The remaining notes are on the crystal's structure and ground state.", "The gap in r²SCAN is typically 20 to 30% too narrow, by our tests."], "caution": "Some of these results are doubtful; see the notes after them.", "structure": {"cell": {"a": 6.184, "b": 10.406, "c": 12.959}, "sites": [["Ba", "8f", 0, 0.1628, 0.435], ["Mg", "8e", 0.25, 0.4138, 0.25], ["B", "8f", 0, 0.1611, 0.1976], ["Te", "4a", 0, 0, 0], ["O", "8f", 0, 0.0495, 0.2525], ["O", "8f", 0, 0.1582, 0.0891], ["O", "8f", 0, 0.2209, 0.7427], ["O", "16g", 0.2203, 0.079, 0.9185]], "relaxed_in": "r²SCAN", "starting_structure": "a calculated one from the Open Quantum Materials Database"}, "values": {"conductivity_W_per_m_K": 1.7, "conductivity_by_axis_W_per_m_K": {"a": 2.0, "b": 1.6, "c": 1.5}, "isotopically_pure_conductivity_W_per_m_K": 1.7, "conductivity_in_100_nm_grains_W_per_m_K": 1.6, "conductivity_by_axis_within_one_100_nm_grain_W_per_m_K": {"a": 1.9, "b": 1.5, "c": 1.4}, "frequency_below_which_heat_is_carried_in_100_nm_grains_cm-1": {"50%": 79, "90%": 327}, "percent_of_heat_by_the_lowest_three_branches_in_100_nm_grains": 36, "lattice_thermal_diffusivity_mm2_per_s": 0.57, "isochoric_heat_capacity_MJ_per_m3_K": 2.98, "heat_carriers": {"median_free_path_nm": 4.2, "median_speed_km_per_s": 2.8, "median_lifetime_ps": 1.8, "percent_of_heat_capacity_that_carries_half_the_heat": 1.4}, "frequency_below_which_heat_is_carried_cm-1": {"50%": 68, "90%": 315}, "percent_of_heat_by_frequency_cm-1": {"0 to 50": 29, "50 to 100": 31, "100 to 150": 6, "150 to 200": 12, "200 to 250": 5, "250 to 300": 6, "300 to 350": 4, "350 to 400": 2, "400 to 450": 1, "over 450": 4}, "percent_of_heat_by_branch": {"1": 17, "2": 16, "3": 7, "4": 14, "5": 2, "6": 1, "7 to 102": 43}, "modes_that_carry_the_most_heat": [{"branch": 1, "at": "q = (1/7, 0, 1/3)", "equivalent_wavevectors": 4, "frequency_cm-1": 39, "speed_km_per_s": 3.4, "lifetime_ps": 11, "percent_of_heat": 5.3}, {"branch": 2, "at": "q = (0, 1/3, 0)", "equivalent_wavevectors": 2, "frequency_cm-1": 44, "speed_km_per_s": 3.7, "lifetime_ps": 11, "percent_of_heat": 4.8}, {"branch": 4, "at": "q = (0, 1/3, 0)", "equivalent_wavevectors": 2, "frequency_cm-1": 65, "speed_km_per_s": 4.8, "lifetime_ps": 6.2, "percent_of_heat": 4.5}, {"branch": 4, "at": "q = (0, 0, 1/3)", "equivalent_wavevectors": 2, "frequency_cm-1": 56, "speed_km_per_s": 5.1, "lifetime_ps": 5.1, "percent_of_heat": 3.3}, {"branch": 2, "at": "q = (0, 0, 1/3)", "equivalent_wavevectors": 2, "frequency_cm-1": 35, "speed_km_per_s": 3.7, "lifetime_ps": 7.3, "percent_of_heat": 2.6}, {"branch": 4, "at": "q = (1/7, 0, 1/3)", "equivalent_wavevectors": 4, "frequency_cm-1": 59, "speed_km_per_s": 4.5, "lifetime_ps": 2.5, "percent_of_heat": 2.1}, {"branch": 3, "at": "q = (1/7, 0, 0)", "equivalent_wavevectors": 2, "frequency_cm-1": 42, "speed_km_per_s": 5.0, "lifetime_ps": 4.2, "percent_of_heat": 2.1}, {"branch": 2, "at": "q = (1/7, 0, 0)", "equivalent_wavevectors": 2, "frequency_cm-1": 16, "speed_km_per_s": 2.3, "lifetime_ps": 17, "percent_of_heat": 1.9}], "heat_capacity_weighted_anharmonic_linewidth_percent_of_frequency": 5.8, "that_linewidth_without_four_phonon_scattering_percent": 3.3, "cubic_forces_at_classical_thermal_displacements_percent_of_harmonic": 20, "four_phonon_percent_of_heat_carrying_phonons_scattering": 29, "tunnelling_percent_of_conductivity": 32}, "ground_state": {"method": "r²SCAN", "program": "dft", "energy_above_hull_meV_per_atom": 0, "magnetic_order": "none"}, "notes_on_the_results": {"notes": ["The conductivity would be 42% higher without four-phonon scattering, and unchanged in the relaxation-time approximation.", "Our own correction for the longest sound waves, which phono3py's mesh samples poorly, gives 10% of the conductivity.", "The grains' walls are taken to scatter every phonon. The conductivity in grains includes 0.55 W/(m K) of tunnelling, which was calculated again with the walls' scattering added to the modes' widths. The values by axis within one grain include tunnelling.", "Tunnelling isn't calculated again for the mean values without four-phonon scattering and with one isotope of each element, but is held at 0.55 W/(m K).", "By the fitted force constants, the lowest optical mode at Γ is 52 cm⁻¹, moving the atoms mostly along a, with 67% of its kinetic energy on Ba, 19% on Te and 13% on O; and the lowest mode of the waves that double the cell, at q = (0, 0, 1/2), is 28 cm⁻¹, moving the atoms mostly along a, with 43% of its kinetic energy on Ba, 30% on O (13% on O4) and 17% on Te. Under 40 cm⁻¹ the fit can be off by tens of cm⁻¹, and can hide a weak instability. A mode can be low because its atoms are heavy, so these shares needn't show which atom is held most loosely.", "At 600 K its phonons are strongly damped. Heat then also shifts their frequencies, which is left out, and can change the value by a third or more.", "A separate calculation of its harmonic spectrum, by frozen waves, found no imaginary mode at its own wavevectors."]}, "run_times": {"this_property": ["Drawing of randomly displaced supercells: 3 s on 4 vCPUs (AMD EPYC).", "r²SCAN single point, 48 runs: from 7 s (102 atoms, 2 k-points) to 42 s (170 atoms, 6 k-points) on 16 vCPUs (AMD EPYC), summing to 13 min.", "r²SCAN DFPT permittivity and Born charges with their ground state (34 atoms, 24 k-points, further k-points of its own for the field's response): 20 s on 16 vCPUs (AMD EPYC).", "phono3py and FourPhonon, phonon Boltzmann transport with three-phonon scattering and randomly sampled four-phonon processes, after a fit of force constants to given forces (34 atoms, 126 three-phonon q-points): 12 min on 16 vCPUs (AMD EPYC).", "Together these used 6.7 vCPU-hours."]}}